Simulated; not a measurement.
{"formula": "BaSrMgP2", "space_group": "Cmc2_1", "property": "Seebeck coefficient against doping and temperature", "of": {"carriers": "electrons"}, "method": {"name": "Boltzmann equation at a constant relaxation time, on HSE06's bands with spin–orbit coupling, as our own script fitted them to its levels and r²SCAN's", "program": "The DFT code and BoltzTraP2 26.3.1", "known_error": "In our only tests with gaps over 1 eV in r²SCAN, on three oxides and TiCoSb, whose gaps reach 2.2 eV, it fell short of all 14 measured coefficients, typically by a third. Our checks add no k-points between the lines that a note describes, so a value can occasionally be off by several times what they show, above all where many bands cross near an edge, as in a supercell."}, "notes": ["Each mass is that of one parabolic band with as many electrons and the same conductivity or Seebeck coefficient.", "The values without an axis are for grains of all orientations side by side.", "While one sign of carrier conducts, the coefficient depends on how the relaxation time changes with energy, and not on its length. The second set of values has scattering in proportion to the density of states, which in doped crystals missed measurements by more, nearly always falling short, and sometimes had the wrong sign.", "Doping only moves the Fermi level in the static crystal's bands, which is crude at 10²¹ per cm³. Phonon drag and polarons are left out, and whether the crystal can be so doped or so heated isn't calculated.", "The remaining notes are on the crystal's structure and ground state.", "The gap in r²SCAN+rVV10 is typically 20 to 30% too narrow, by our tests."], "structure": {"cell": {"a": 4.344, "b": 16.009, "c": 8.121}, "sites": [["Ba", "4a", 0, 0.054, 0], ["Sr", "4a", 0, 0.2009, 0.3403], ["Mg", "4a", 0, 0.4037, 0.1381], ["P", "4a", 0, 0.1785, 0.7039], ["P", "4a", 0, 0.4456, 0.8125]], "relaxed_in": "r²SCAN+rVV10", "starting_structure": "a calculated one, made by putting other elements into a structure from the Materials Project or the Crystallography Open Database and relaxing it with the learned potential PET-OMat"}, "values": {"net_doping_per_cm3": [1e+18, 1e+19, 1e+20, 1e+21], "seebeck_coefficient_microvolt_per_K": {"300 K": [-425, -233, -90, -43], "600 K": [-541, -346, -180, -81], "900 K": [-626, -429, -247, -112]}, "seebeck_coefficient_with_scattering_by_density_of_states_microvolt_per_K": {"300 K": [-376, -186, -40, -10], "600 K": [-461, -266, -88, -20], "900 K": [-522, -325, -140, -32]}, "seebeck_coefficient_by_axis_microvolt_per_K": {"a": {"300 K": [-424, -231, -87, -40], "600 K": [-534, -340, -172, -76], "900 K": [-616, -419, -238, -106]}, "b": {"300 K": [-426, -234, -89, -19], "600 K": [-528, -333, -157, -44], "900 K": [-593, -396, -210, -71]}, "c": {"300 K": [-432, -240, -104, -56], "600 K": [-576, -382, -221, -102], "900 K": [-674, -478, -294, -135]}}, "conductivity_over_relaxation_time_1e18_per_ohm_m_s": {"300 K": [0.055, 0.55, 5.0, 36], "600 K": [0.05, 0.49, 4.6, 34], "900 K": [0.043, 0.43, 4.1, 32]}, "conductivity_over_relaxation_time_by_axis_1e18_per_ohm_m_s": {"a": {"300 K": [0.11, 1.0, 9.2, 59], "600 K": [0.092, 0.91, 8.3, 56], "900 K": [0.078, 0.77, 7.2, 52]}, "b": {"300 K": [0.032, 0.32, 3.0, 12], "600 K": [0.028, 0.28, 2.5, 12], "900 K": [0.022, 0.22, 2.0, 11]}, "c": {"300 K": [0.028, 0.28, 2.7, 36], "600 K": [0.029, 0.29, 3.0, 35], "900 K": [0.031, 0.31, 3.1, 34]}}, "undoped_seebeck_coefficient_microvolt_per_K": {"900 K": -410}, "undoped_seebeck_coefficient_with_scattering_by_density_of_states_microvolt_per_K": {"900 K": -731}, "undoped_seebeck_coefficient_by_axis_microvolt_per_K": {"a": {"900 K": -408}, "b": {"900 K": -278}, "c": {"900 K": -526}}, "undoped_conductivity_over_relaxation_time_1e18_per_ohm_m_s": {"900 K": 8.4e-05}, "undoped_conductivity_over_relaxation_time_by_axis_1e18_per_ohm_m_s": {"a": {"900 K": 0.00015}, "b": {"900 K": 4.6e-05}, "c": {"900 K": 5.6e-05}}, "undoped_carriers_of_each_sign_per_cm3": {"900 K": 1300000000000000.0}, "fermi_level_above_the_conduction_band_bottom_eV": {"300 K": [-0.06, 0.0, 0.12, 0.34], "600 K": [-0.19, -0.06, 0.09, 0.33], "900 K": [-0.35, -0.17, 0.03, 0.3]}, "conductivity_mass_in_electron_masses": {"300 K": [0.51, 0.52, 0.57, 0.79], "600 K": [0.57, 0.57, 0.61, 0.82], "900 K": [0.65, 0.65, 0.68, 0.87]}, "seebeck_mass_in_electron_masses": {"300 K": [0.59, 0.59, 0.69, 1.4], "600 K": [0.72, 0.74, 0.86, 1.4], "900 K": [0.93, 0.94, 1.0, 1.4]}, "highest_power_factor_over_relaxation_time_1e10_W_per_m_K2_s": {"300 K": 7.1, "600 K": 23, "900 K": 41}, "doping_at_that_power_factor_per_cm3": {"300 K": 5e+20, "600 K": 7e+20, "900 K": 8e+20}, "seebeck_coefficient_at_that_power_factor_microvolt_per_K": {"300 K": -61, "600 K": -95, "900 K": -126}, "with_a_coefficient_of_at_least_100_microvolt_per_K": {"highest_power_factor_over_relaxation_time_1e10_W_per_m_K2_s": {"300 K": 3.9, "600 K": 23}, "doping_at_that_power_factor_per_cm3": {"300 K": 8e+19, "600 K": 6e+20}, "seebeck_coefficient_at_that_power_factor_microvolt_per_K": {"300 K": -101, "600 K": -101}}, "gap_of_these_bands_eV": 1.79}, "ground_state": {"method": "r²SCAN+rVV10", "program": "dft", "energy_above_hull_meV_per_atom": 49, "magnetic_order": "none"}, "notes_on_the_results": {"notes": ["The bands are r²SCAN's, corrected by a fit to HSE06's own levels at 42 k-points. Near the edges the fit misses a point that is left out of it by about 7 meV, on average.", "The bands have a gap of 1.79 eV, against a gap of 1.45 eV in r²SCAN with spin–orbit coupling.", "Within 0.3 eV of their bottom, the conduction bands have minima at the zone-boundary point k = (0, 1, 0) (one valley), at the zone-boundary point k = (0.5, 0.5, 0) (2 valleys, 0.19 eV higher) and at Γ (one valley, in one spin–orbit branch, 0.28 eV higher). Here k is in the reciprocal axes of the conventional cell. Valleys with a barrier of under 15 meV between them count as one. Where the coupling parts the spins, a valley that is named for a point may lie beside it. Where two bands cross, the interpolation can make the crossing look like a valley.", "The sums count the calculated bands' states within 1.2 eV of the band edges, with BoltzTraP2's limit on the Fermi function's argument (fd._FD_XMAX) set to 60. For the second set, our script finds the mean squared velocity at each energy in bins of 0.005 meV, on up to eight randomly shifted k-meshes.", "BoltzTraP2 interpolated the bands from 458 k-points that symmetry leaves distinct, and misses further points near the edges by about 1 meV. The crystal's lattice planes lie up to 8.1 Å apart, so each k-point near a band edge was put on a line of 16 across the zone, at right angles to those planes. As a check, the sums were repeated with lines of half as many, and with a Fourier series that is smoother from one line to the next, each time with other random shifts. That changes the given tables of Seebeck coefficients and conductivities by 3% or less, with a coefficient's size taken as at least 86 μV/K and at most 500.", "The undoped values hang on the gap, and the coefficient above all on the assumption that electrons and holes have the same relaxation time. At 900 K they hold only for a perfect crystal, since a real one's defects can outnumber so few carriers. At 300 and 600 K so few carriers cross the gap that they aren't given.", "The highest power factor is sought among the dopings of 10¹⁷ to 10²¹ per cm³ that give the coefficient the carriers' own sign, and leave the Fermi level within 0.5 eV of the gap. At 300 and 600 K its coefficient is under 100 μV/K in size, so the carriers' own conduction of heat would leave a poor thermoelectric.", "The remaining notes are on the crystal's structure and ground state.", "The crystal lies 49 meV per atom above another structure of this formula, one from OQMD in space group Cmc2_1 too but with its atoms arranged differently."]}, "run_times": {"this_property": ["r²SCAN single point, 2 runs (10 atoms): 11 s (40 k-points) and 18 s (160 k-points) on 4 vCPUs (AMD EPYC).", "r²SCAN single point with band energies, 2 runs (10 atoms, 40 k-points): 11 s (bands at 8 k-points) and 21 s (bands at 45 k-points) on 4 vCPUs (AMD EPYC).", "r²SCAN+SOC single point with band energies, 5 runs (10 atoms, 40 k-points): from 15 s (bands at 37 k-points) to 73 s (bands at 107 k-points) on 16 vCPUs, summing to 2.4 min.", "Gaussian-process model of a hybrid's correction to the bands, 3 runs: 1 to 4 s each on 4 vCPUs (AMD EPYC), summing to 7 s.", "HSE06+SOC single point with band energies, 2 runs (10 atoms, 36 k-points, light settings): 2.1 min (bands at 12 k-points) and 2.1 min (bands at 18 k-points) on 16 vCPUs (AMD EPYC).", "r²SCAN+SOC single point with band energies, 2 runs (10 atoms, 40 k-points): 78 s (bands at 148 k-points) and 2.6 min (bands at 147 k-points) on 16 vCPUs (Intel Xeon).", "BoltzTraP2, band interpolation and Boltzmann transport, 3 runs (10 atoms, 24 bands): from 26 s (458 irreducible k-points) to 31 s (330 irreducible k-points) on 4 vCPUs (AMD EPYC), summing to 84 s.", "BoltzTraP2, band interpolation and search for valleys (10 atoms, 24 bands, 169 irreducible k-points): 3 s on 4 vCPUs (AMD EPYC).", "Together these used 3.0 vCPU-hours."]}}